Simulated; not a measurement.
{"formula": "CsSnBrF2", "space_group": "Cm", "property": "Mössbauer parameters", "of": {"nucleus": "119Sn"}, "method": {"name": "r²SCAN+rVV10", "program": "dft", "known_error": "In our tests its isomer shifts missed 27 measured ones by 0.12 mm/s on average, and its splittings were typically a quarter off, and too large for tin(II)."}, "notes": ["The parameters are for atoms at rest. Velocities are for the γ ray of 23.87 keV. The splitting has the sign of eQVzz, for the excited level's tabulated quadrupole moment Q of −132 mb (Stone, IAEA, INDC(NDS)-0833, 2021).", "The isomer shift is against CaSnO₃ or SnO₂, from the density at the nucleus by a straight line that is fitted to the measured shifts of 27 sites. How well it ranks similar crystals hasn't been tested.", "Spin–orbit coupling is left out, which can move the gradients at and beside Sn. In our tests it moved some heavy elements' by next to nothing, and Bi's in Bi₂Se₃ by over half.", "The remaining notes are on the crystal's structure and ground state.", "The gap of a halide in r²SCAN+rVV10 is typically 25 to 35% too narrow, by our tests."], "caution": "The crystal's structure or ground state is in some doubt; see the notes after the results.", "values": {"sites": {"Sn": {"isomer_shift_mm_per_s": 3.48, "quadrupole_splitting_mm_per_s": 1.98, "Vzz_1e21_V_per_m2": -23.4, "asymmetry": 0.36, "Vzz_axis": "at 43° to its shortest bond (to F)"}}}, "structure": {"cell": {"a": 6.14, "b": 6.254, "c": 7.359, "beta": 109.44}, "sites": [["Cs", "2a", 0, 0, 0], ["Sn", "2a", 0.3686, 0, 0.554], ["Br", "2a", 0.6304, 0, 0.2972], ["F", "4b", 0.098, 0.2822, 0.7236]], "relaxed_in": "r²SCAN+rVV10", "starting_structure": "a calculated one, made by putting other elements into a structure from the Materials Project or the Crystallography Open Database and relaxing it with the learned potential PET-OMat"}, "ground_state": {"method": "r²SCAN+rVV10", "program": "dft", "energy_above_hull_meV_per_atom": 40, "magnetic_order": "none"}, "notes_on_the_results": {"notes": ["By Löwdin's projections, Sn's valence shell holds 1.75 s and 1.21 p electrons, of which the p orbital along the axis of Vzz holds 0.51 electrons, and the two across it 0.35 each on average. These counts move charge from anions to cations, so they compare only between sites with like neighbours, and to about 0.03 electron. In our tests an imbalance of under 0.2 electron followed the gradient poorly. In a few test crystals an s electron was worth about +3.6 mm/s of shift, and a p electron −0.4.", "The remaining notes are on the crystal's structure and ground state.", "The crystal's relaxation moved far from the starting structure."]}, "run_times": {"this_property": ["r²SCAN+rVV10 single point with electric field gradients (5 atoms, 300 k-points): 20 s on 4 vCPUs (Intel Xeon).", "r²SCAN+rVV10 single point (5 atoms, 300 k-points): 27 s on 4 vCPUs (Intel Xeon).", "Together these used 3.1 vCPU-minutes."]}}